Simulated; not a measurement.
{"formula": "PdThTe2", "space_group": "P3m1", "property": "orbital make-up of the electronic states", "method": {"name": "r²SCAN+rVV10, with Löwdin's projections of the states", "program": "our DFT code", "known_error": "In our tests on 61 crystals, our DFT code and VASP agreed within 0.05 eV on a centre and 1 point on a share nine times in ten, but another choice of orbitals often changes a share by 10 to 60% of itself, and typically moves a centre by 0.1 eV, or by 0.3 for an early metal's d and 0.7 for a metal's p."}, "notes": ["Our DFT code projects the states on free atoms' orbitals, made orthogonal by Löwdin's method, and our own script averages over energy, so counts and shares are approximate.", "A shell's centre is the mean energy of the middle 80% of its filled states, over all its element's atoms, and its marks are the means around their 10% and 90% points. Its count includes its share of the bonds, so a formally empty shell has one too.", "Energies are from the valence-band top, and states are counted down to −12 eV, or −17 for Th 6d, Te 5s and Te 5p. A shell may have gaps between its marks, so its centre is a mean and needn't be a level. Weight in a distant band can pull a mark far out, and the centre too.", "The shares of the highest filled and the lowest empty state are means over any states that are degenerate with them. Those within 0.3 eV can differ, since a flatter band nearby can outweigh that state.", "In reality the 5f states of Th are much changed by spin–orbit coupling and by correlation, which are left out, so their figures are only a rough guide.", "The rest of the states lies in shells that aren't named, such as most elements' outer s, or in no orbital, as between the atoms. Most metals' empty p shells aren't projected on, so their neighbours' counts and shares take in part of that weight.", "The d shell of Th is wide enough to take in part of the neighbours' states, so its weight in the filled states can be too high.", "The f shell of Th is empty in the free atom, so its count is mixed in from other states, and its weight in the filled states depends much on the projection.", "r²SCAN puts the empty f levels of Th too low, so their share of the lowest empty states can be too high.", "These states are calculated without spin–orbit coupling, which would split Te 5p, Th 5f and Th 6d.", "The remaining notes are on the crystal's structure and ground state.", "Without spin–orbit coupling, a narrow gap in r²SCAN+rVV10 of a compound of Sb, Te, Hg or Tl can be too wide as well as too narrow."], "structure": {"cell": {"a": 4.629, "c": 6.963}, "sites": [["Pd", "1a", 0, 0, 0], ["Th", "1b", "1/3", "2/3", 0.1722], ["Te", "1a", 0, 0, 0.4145], ["Te", "1c", "2/3", "1/3", 0.8762]], "relaxed_in": "r²SCAN+rVV10", "starting_structure": "a calculated one from the Alexandria database"}, "values": {"filled_shells": {"Pd 4d": {"electrons_per_atom": 9.2, "centre_eV": -3.17, "lower_mark_eV": -4.4, "upper_mark_eV": -1.3}, "Th 6d": {"electrons_per_atom": 2.5, "centre_eV": null, "lower_mark_eV": null, "upper_mark_eV": -1.1}, "Th 5f": {"electrons_per_atom": 0.6, "centre_eV": -2.18, "lower_mark_eV": -4.7, "upper_mark_eV": -0.6}, "Te 5s": {"electrons_per_atom": 1.7, "centre_eV": -11.0, "lower_mark_eV": -11.4, "upper_mark_eV": -7.9}, "Te 5p": {"electrons_per_atom": 4.3, "centre_eV": -2.51, "lower_mark_eV": -4.5, "upper_mark_eV": -0.9}}, "shares_within_0.3_eV_of_the_valence_band_top_percent": {"Te 5p": 58, "Pd 4d": 25, "Th 5f": 12, "Th 6d": 3, "Te 5s": 1, "the rest": 2}, "shares_within_0.3_eV_of_the_conduction_band_bottom_percent": {"Th 6d": 47, "Te 5p": 17, "Th 5f": 17, "Pd 4d": 7, "Te 5s": 2, "the rest": 9}, "shares_of_the_highest_filled_state_percent": {"Te 5p": 57, "Pd 4d": 21, "Th 5f": 20, "the rest": 1}, "shares_of_the_lowest_empty_state_percent": {"Th 6d": 47, "Th 5f": 16, "Te 5p": 15, "Pd 4d": 8, "Te 5s": 2, "the rest": 12}}, "ground_state": {"method": "r²SCAN+rVV10", "program": "our DFT code", "energy_above_hull_meV_per_atom": 45, "magnetic_order": "none"}, "notes_on_the_results": {"notes": ["Part of Th 6d lies far down, among the s bands, which pull its lower mark down to −8.3 eV, and can pull its centre too, which comes out at −3.01 eV, so neither is given as a value.", "The remaining notes are on the crystal's structure and ground state.", "The crystal's relaxation began in space group Cm with 4 atoms in the primitive cell, and ended within 0.03 Å of the higher symmetry of space group P3m1."]}, "run_times": {"this_property": ["Our DFT code, r²SCAN+rVV10 single point with density of states (4 atoms, 245 k-points, 1,568-point k-mesh for the density of states): 20 s on 16 vCPUs (AMD EPYC)."]}}